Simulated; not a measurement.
{"formula": "Nb4CrSi3", "space_group": "I4/mcm", "property": "magnetic moments under pressure", "method": {"name": "r²SCAN, from cells of slightly less and more volume with the shape and atoms relaxed, at 0 K", "program": "dft", "known_error": "In our tests of r²SCAN on three strongly magnetic metals, the net moment's fall with pressure was within 12% of the measured one in two of them, but three times too small in YFe₂, and in 29 crystals whose d ln m/d ln V was 1 or more, another meta-GGA found no magnetic order in half, and typically differed by a factor of two in the rest."}, "notes": ["The remaining notes are on the crystal's structure and ground state.", "r²SCAN puts the magnetic metals Cr, Fe and Co too low in energy beside many of their compounds, so one that has been made can seem unstable, most of all where that element is among its competing phases.", "r²SCAN can give a metal moments that are too large, or that the real one lacks, and can choose the wrong order."], "structure": {"cell": {"a": 9.96, "c": 4.938}, "sites": [["Nb", "16k", 0.0808, 0.2186, 0], ["Cr", "4b", 0, 0.5, 0.25], ["Si", "4a", 0, 0, 0.25], ["Si", "8h", 0.1566, 0.6566, 0]], "relaxed_in": "r²SCAN", "starting_structure": "a calculated one from the Materials Project"}, "values": {"log_moment_slope_with_log_volume": 1.91, "hydrostatic_bulk_modulus_GPa": 187}, "ground_state": {"method": "r²SCAN", "program": "dft", "energy_above_hull_meV_per_atom": 2, "magnetic_order": "antiferromagnetic"}, "notes_on_the_results": {"notes": ["With 2% less and more volume (steps of 0.02 in ln V), and the shape and atoms relaxed, in the same magnetic order, the pressure changes by +3.89 and −3.58 GPa, which is a bulk modulus of 187 GPa. Each 1% of volume changes a by 0.32% and c by 0.35%.", "The integral of the spin density's size, which is 0.43 μB per atom, changes by −3.98% when squeezed and by +3.68% when stretched, so d ln m/d ln V is 1.91."]}, "run_times": {"this_property": ["r²SCAN relaxation in a fixed cell, 5 runs (32 atoms, 180 k-points, spin-polarised): from 40 s (1 step) to 72 s (3 steps) on 16 vCPUs (AMD EPYC), summing to 4.7 min."]}}